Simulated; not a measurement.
{"formula": "CdS", "space_group": "P6_3mc", "property": "the elastic constants, and the bulk, shear and Young's moduli, in HSE06+D3", "method": {"name": "small strains in HSE06, starting from the crystal as relaxed in HSE06+D3", "program": "dft", "run_in": "HSE06+D3", "as_run": ["The DFT code strained the relaxed crystal in HSE06+D3. Its stresses are corrected for a coarse k-mesh by runs of r²SCAN+rVV10."], "in_general": "The crystal is relaxed in HSE06, with D3 dispersion if its ground state is in HSE06+D3 or has layers, chains or molecules, and strained slightly along each independent direction, in its magnetic order. Each cell's atoms are relaxed on a coarse k-mesh, and r²SCAN's change of stress on a fine one corrects for that, except in magnetic, correlated or nearly gapless insulators. The moduli are Hill's means at 0 K. The DFT code relaxes the crystal and each strained cell's atoms, and gives the stresses. Our own scripts combine them and fit the constants."}, "notes": ["The DFT code strained the relaxed crystal in HSE06+D3. Its stresses are corrected for a coarse k-mesh by runs of r²SCAN+rVV10."], "values": {"bulk_modulus_in_HSE06+D3_in_GPa": 66, "shear_modulus_in_HSE06+D3_in_GPa": 17, "Young's_modulus_in_HSE06+D3_in_GPa": 47}, "structure": {"cell": {"a": 4.114, "c": 6.692}, "sites": [["Cd", "2b", "1/3", "2/3", 0], ["S", "2b", "1/3", "2/3", 0.3766]], "relaxed_in": "HSE06+D3", "starting_structure": "a measured one from the Crystallography Open Database"}, "notes_on_the_results": {"notes": ["Elastic constants in GPa (atoms relaxed under strains of about 1%, x along a and y in the plane of a and b): C₁₁ = 89.6, C₁₂ = 57.4, C₁₃ = 49.1, C₃₃ = 99.7, C₄₄ = 14.6.", "A polycrystal, by Hill's mean: bulk modulus 65.6 GPa, shear modulus 16.9 GPa, Young's modulus 46.8 GPa, Poisson's ratio 0.38.", "Held at the hybrid's lattice and not its own, and with its atoms relaxed, r²SCAN+rVV10 gives a bulk modulus of 69.0 GPa and a shear modulus of 14.7 GPa."]}, "run_times": {"this_calculation": ["r²SCAN+rVV10 relaxation in a fixed cell for the elastic constants, 5 runs (4 atoms, 245 k-points): from 8 s (1 step) to 44 s (3 steps) on 4 vCPUs (Intel Xeon), summing to 2.0 min.", "HSE06+D3 relaxation in a fixed cell for the elastic constants, 4 runs (4 atoms, 75 k-points): from 8 s (1 step) to 39 s (3 steps) on 16 vCPUs (Intel Xeon), summing to 98 s.", "r²SCAN+rVV10 single point for the elastic constants, 8 runs (4 atoms): from 3 s (75 k-points) to 8 s (245 k-points) on 4 vCPUs (Intel Xeon), summing to 40 s.", "Together these used 37 vCPU-minutes."]}}